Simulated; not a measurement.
{"formula": "La3Ag4Zn4", "space_group": "Immm", "property": "relaxed structure and formation energy", "method": {"name": "r²SCAN", "program": "dft", "known_error": "On alloys and other crystals with few anions or none in our tests, it missed measured formation enthalpies by 0.05 eV per atom and volumes by 1.5% on average. Its competing phases and elements may have used any of our builds. Put on one zero, their energies agreed within 0.13 meV per atom in nine of ten, but about one magnetic run in fifty ended in another state."}, "notes": ["A learned potential took the relaxation's first steps, and DFT finished it. No distortion of lower symmetry was looked for, except any that an order of spins or orbitals brings, so the crystal may be unstable against one.", "The hull is built from a list of measured and predicted phases of these elements, in the same method. Most of those were relaxed by a learned potential and then loosely by DFT, which in a few left the potential's cell as it was.", "In our tests the cohesive energies of 22 transition metals missed by 0.4 eV per atom on average, and a compound carries its elements' errors in proportion.", "The states at the Fermi level are averaged over about 0.1 eV.", "A label such as La1 counts that element's sites, in the structure's order.", "The formation energy is relative to double hcp La, fcc Ag and hcp Zn.", "Our list of phases has no other structure of this formula, so none was compared."], "caution": "Some of these results are doubtful; see the notes after them.", "values": {"formation_energy_eV_per_atom": -0.281, "energy_above_hull_meV_per_atom": 52, "cohesive_energy_eV_per_atom": 2.93, "band_gap_eV": 0.0, "states_at_fermi_level_per_eV_per_atom": 0.8, "unenhanced_sommerfeld_coefficient_mJ_per_K2_per_mol_of_atoms": 1.88, "density_g_per_cm3": 7.57, "volume_Å3_per_atom": 22.14, "magnetic_order": "ferromagnetic", "kind_of_order_is_decided_in_this_method": false, "net_moment_μB_per_formula_unit": 0.45, "dimensions_of_bonding": 3, "is_polar": false, "nearest_neighbours_Å": {"Zn–Zn": 2.67, "Ag–Zn": 2.69, "La–Zn": 3.15}, "neighbours": {"La1": "6 Zn (2 at 3.21 and 4 at 3.29 Å) and 8 Ag at 3.63 Å", "La2": "6 Zn (2 at 3.15 and 4 at 3.17 Å), 6 Ag (2 at 3.28 and 4 at 3.29 Å) and 1 La at 3.68 Å", "Ag": "4 Zn (1 at 2.69, 2 at 2.74 and 1 at 2.82 Å), 3 Ag (1 at 2.87 and 2 at 3.32 Å) and 5 La (1 at 3.28, 2 at 3.29 and 2 at 3.63 Å)", "Zn1": "1 Zn at 2.67 Å, 2 Ag at 2.69 Å and 6 La (4 at 3.17 and 2 at 3.29 Å)", "Zn2": "6 Ag (4 at 2.74 and 2 at 2.82 Å) and 3 La (2 at 3.15 and 1 at 3.21 Å)"}, "lowest_mixture_of_other_formulas": [{"formula": "LaAgZn", "space_group": "Imm2", "share_of_atoms": 0.517, "formation_energy_eV_per_atom": -0.352, "structure_is_by_analogy": true}, {"formula": "La14Ag51", "space_group": "P-6", "share_of_atoms": 0.244, "formation_energy_eV_per_atom": -0.253, "structure_is_from": "the Materials Project"}, {"formula": "LaZn4", "space_group": "Cmcm", "share_of_atoms": 0.239, "formation_energy_eV_per_atom": -0.372, "structure_is_from": "the Materials Project"}], "energy_above_that_mixture_meV_per_atom": 52}, "structure": {"cell": {"a": 4.431, "b": 7.544, "c": 14.57}, "sites": [["La", "2a", 0, 0, 0], ["La", "4j", 0.5, 0, 0.3738], ["Ag", "8l", 0, 0.3099, 0.3288], ["Zn", "4h", 0, 0.1772, 0.5], ["Zn", "4i", 0, 0, 0.2205]], "relaxed_in": "r²SCAN", "before_relaxation": {"source": "a calculated one from the Alexandria database", "space_group": "Immm", "cell": {"a": 4.384, "b": 7.673, "c": 14.792}, "sites": [["La", "2a", 0, 0, 0], ["La", "4j", 0.5, 0, 0.3725], ["Ag", "8l", 0, 0.3086, 0.3296], ["Zn", "4h", 0, 0.179, 0.5], ["Zn", "4i", 0, 0, 0.2195]]}}, "notes_on_the_results": {"notes": ["The magnetic order is undecided, since the lowest states are too close to rank with confidence. DFT often gives a metal weak moments that the real one lacks, so this one's may not be real."]}, "run_times": {"relaxation_and_ground_state": ["The learned potential PET-MAD, first guess at the structure, which DFT may not use (11 atoms): 11 s on 4 vCPUs (Intel Xeon).", "r²SCAN single point, 8 runs (11 atoms): from 8 s (128 k-points, light settings) to 73 s (48 k-points, spin-polarised) on 4 vCPUs, summing to 4.5 min.", "r²SCAN single point, 6 runs: from 8 s (11 atoms, 432 k-points) to 36 s (11 atoms, 432 k-points, spin-polarised) on 16 vCPUs (AMD EPYC), summing to 2.3 min.", "r²SCAN relaxation, 2 runs (11 atoms, 160 k-points): 12 s (7 steps) and 25 s (spin-polarised, 5 steps) on 16 vCPUs (AMD EPYC).", "r²SCAN single point with band energies (11 atoms, 432 k-points, bands at 175 k-points, spin-polarised): 51 s on 16 vCPUs (AMD EPYC).", "Together these used 79 vCPU-minutes."]}}